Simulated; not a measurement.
{"formula": "Ta2Pd3Se8", "space_group": "Pbam", "property": "point defect", "of": {"defect": "Er on Pd's site", "site": ["Pd", "4g", 0.1406, 0.2782, 0]}, "method": {"name": "DD-RSH-CAM supercell at one k-point, with the atoms held where r²SCAN left them after a search in PBEsol, and corrected for its size, with the 4f electrons of Er held in the core, as many as Er³⁺ has", "program": "VASP 6.6.1, with our DFT code for the band gap and the permittivities, and pydefect 0.10.1 for the correction", "known_error": "This sort of defect wasn't checked systematically, but donors' levels deeper than 0.1 eV were 0.4 eV from measured ones on average, and anion vacancies' 0.2 eV; any level at which the 4f shell of Er gains or loses an electron is missing, and so is any charge that needs one."}, "notes": ["Charges from +1 to −1 were calculated, in a supercell of 78 atoms whose images lie 10.7 Å apart. There, at one mean-value k-point, away from Γ, VASP relaxed eleven defect structures with PBEsol, and then, with r²SCAN, the best at each charge that the defect held. A relaxation stops, often at its first step in the second functional, once it is predicted to gain under 4 meV more in the first or 8 meV in the second, and that gain is counted. One that runs out of steps may have up to 50 meV left. The size correction (after Kumagai and Oba) uses a static permittivity of 11.5 to 17.7 by axis. Of two sites it is on the one that is lowest at a charge of +1, by 0.15 eV in PBEsol. Its other charges were started only there, and on another site its levels may differ.", "Only the nearest neighbours are listed, so longer bonds may be left out."], "caution": "Some of these results are doubtful; see the notes after them.", "structure": {"cell": {"a": 11.053, "b": 15.456, "c": 3.583}, "sites": [["Pd", "2a", 0, 0, 0], ["Pd", "4g", 0.1406, 0.2782, 0], ["Ta", "4h", 0.2007, 0.8769, 0.5], ["Se", "4g", 0.0322, 0.8434, 0], ["Se", "4g", 0.2223, 0.9996, 0], ["Se", "4h", 0.0679, 0.3759, 0.5], ["Se", "4h", 0.2334, 0.7134, 0.5]], "relaxed_in": "r²SCAN", "starting_structure": "a calculated one from the Materials Project"}, "values": {"host_band_gap_eV": 1.25, "stable_charges": [1, 0], "transition_levels": [{"charges": "+1/0", "above_valence_band_eV": 0.78, "below_conduction_band_eV": 0.47}]}, "ground_state": {"method": "r²SCAN", "program": "our DFT code", "energy_above_hull_meV_per_atom": 0, "magnetic_order": "none"}, "notes_on_the_results": {"notes": ["VASP then ran DD-RSH-CAM on three of the defect's structures and on the perfect cell, with the atoms held. Those are the states that were stable in r²SCAN or might become so, and the hybrid hasn't tested any other charge. The valence-band top is the perfect cell's highest level, moved by r²SCAN's step from its k-point to the true top, and the gap of 1.3 eV is DD-RSH-CAM's by our DFT code. These values leave out spin–orbit coupling, which narrows the ground state's gap by 0.02 eV. DD-RSH-CAM's share of exact exchange falls from 100% at short range to 8% at long range, which is the inverse of the crystal's electronic permittivity, and is half way between at 0.4 Å. Where a band edge is made of d levels whose shell isn't full, DD-RSH-CAM's gap can be far too wide: by 1 to 3 eV in the monoxides from MnO to NiO (Liu et al., 2020, J. Phys.: Condens. Matter 32, 015502). In our tests it is 0.7 eV too wide in TiO₂, whose shell is empty, and in LiCoO₂, whose cobalt has no moment, it is 6.5 eV where HSE06 gives 4.2.", "As the Fermi level rises through the gap, the defect's charge goes from +1 to 0. (+1/0) lies 0.78 eV above the valence-band top and 0.47 eV below the conduction-band bottom. No negative state was found to be stable in the gap (though the crossing (0/−1) lies only 0.22 eV inside the conduction band).", "Counting from the valence-band top, the study from r²SCAN's energies, in HSE06's gap of 1.2 eV, has (+1/0) at 0.83 eV. That puts (+1/0) 0.41 eV below HSE06's conduction-band bottom.", "At a charge of +1, it has 5 Se at 2.67 to 2.78 Å, where Pd had 5 Se at 2.48 to 2.68 Å and 2 Ta at 2.93 Å (of which 2 Ta are now 3.48 Å away), and lies 0.7 Å off the site. At a charge of 0, with one unpaired electron and 83% of the atoms' spin on two Ta and one Er, it has 5 Se at 2.64 to 2.77 Å, where Pd had 5 Se at 2.48 to 2.68 Å and 2 Ta at 2.93 Å (of which 2 Ta are now 3.37 Å away), and lies 0.6 Å off the site.", "The 4f electrons of Er are held in the core, so any band edge, level or trapping that they would bring is left out. At a charge of −1 the extra electrons spread widely from each of the search's usual starting structures that settled in PBEsol, whose conduction band lies too low. So four distorted starting structures were relaxed again at a k-point where that band lies 0.41 eV higher. None gave a settled structure with those electrons localised in the gap. A DX centre isn't ruled out.", "The remaining notes are on the crystal's structure and ground state.", "At its size, the gap in r²SCAN is typically 20 to 40% too narrow, by our tests, and can be under half the real one."]}, "run_times": {"this_property": ["Our DFT code, r²SCAN DFPT permittivity and Born charges with their ground state (26 atoms, 40 k-points, 144-point k-mesh for the density and further k-points of its own for the field's response): 3.8 min on 16 vCPUs (AMD EPYC).", "Our DFT code, RPA@r²SCAN dielectric matrix at one q-point with its ground state (26 atoms, 3 k-points, 2,554 empty bands, 100 eV screening cutoff): 2.5 min on 16 vCPUs (AMD EPYC).", "Our DFT code, DD-RSH-CAM single point, 2 runs (26 atoms, 24 k-points): 5.9 to 7.0 min each on 32 vCPUs (AMD EPYC).", "Our DFT code, DD-RSH-CAM's screened stand-in single point with band energies (26 atoms, 24 k-points, bands at 5 k-points): 10 min on 32 vCPUs (AMD EPYC).", "Our DFT code, r²SCAN single point (26 atoms, 20 k-points): 28 s on 4 vCPUs (AMD EPYC).", "Our DFT code, HSE06 single point with band energies (26 atoms, 24 k-points, bands at 5 k-points): 6.0 min on 32 vCPUs (AMD EPYC).", "Our DFT code, HSE06 single point (26 atoms, 24 k-points): 4.1 min on 32 vCPUs (AMD EPYC).", "Our DFT code, r²SCAN single point with band energies (26 atoms, 32 k-points, bands at 4 k-points): 44 s on 4 vCPUs (AMD EPYC).", "Our DFT code, r²SCAN DFPT Γ-point phonons, permittivity and Born charges with their ground state (26 atoms, 40 k-points, 144-point k-mesh for the density and further k-points of its own for the field's response): 18 s on one H100 GPU.", "pydefect, finite-size charge corrections, 19 runs: 2 to 7 s each on 4 vCPUs, summing to 52 s.", "Its runs, timed or not, include those on the perfect crystal, and the semilocal search for the defect's structures."]}}